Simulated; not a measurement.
{"formula": "Sc2MgZrN", "space_group": "P4/mmm", "property": "relaxed structure and formation energy", "method": {"name": "r²SCAN", "program": "dft", "known_error": "On compounds other than oxides and halides in our tests, it missed measured formation enthalpies by 0.06 eV per atom and volumes by 1.6% on average. Its competing phases and elements may have used any of our builds. Put on one zero, their energies agreed within 0.13 meV per atom in nine of ten, but about one magnetic run in fifty ended in another state."}, "notes": ["A learned potential took the relaxation's first steps, and DFT finished it. No distortion of lower symmetry was looked for, except any that an order of spins or orbitals brings, so the crystal may be unstable against one.", "The hull is built from a list of measured and predicted phases of these elements, in the same method. Most of those were relaxed by a learned potential and then loosely by DFT, which in a few left the potential's cell as it was.", "In our tests the cohesive energies of 22 transition metals missed by 0.4 eV per atom on average, and a compound carries its elements' errors in proportion.", "The states at the Fermi level are averaged over about 0.1 eV.", "The formation energy is relative to hcp Sc (ferromagnetic in r²SCAN, unlike the real metal; the moments lower that metal by about 40 meV per Sc atom), hcp Mg, ω-Zr (lower in r²SCAN than its usual form) and N₂ molecules.", "Our list of phases has no other structure of this formula, so none was compared."], "structure": {"cell": {"a": 4.488, "c": 4.538}, "sites": [["Sc", "2e", 0, 0.5, 0.5], ["Mg", "1a", 0, 0, 0], ["Zr", "1c", 0.5, 0.5, 0], ["N", "1d", 0.5, 0.5, 0.5]], "relaxed_in": "r²SCAN", "before_relaxation": {"source": "a calculated one from the Alexandria database", "space_group": "P4/mmm", "cell": {"a": 4.499, "c": 4.561}, "sites": [["Sc", "2e", 0, 0.5, 0.5], ["Mg", "1a", 0, 0, 0], ["Zr", "1c", 0.5, 0.5, 0], ["N", "1d", 0.5, 0.5, 0.5]]}}, "values": {"formation_energy_eV_per_atom": -0.878, "energy_above_hull_meV_per_atom": 28, "cohesive_energy_eV_per_atom": 4.93, "band_gap_eV": 0.0, "states_at_fermi_level_per_eV_per_atom": 0.41, "unenhanced_sommerfeld_coefficient_mJ_per_K2_per_mol_of_atoms": 0.97, "density_g_per_cm3": 3.99, "volume_Å3_per_atom": 18.28, "magnetic_order": "none", "dimensions_of_bonding": 3, "is_polar": false, "nearest_neighbours_Å": {"Sc–N": 2.24, "Zr–N": 2.27, "Mg–Zr": 3.17}, "neighbours": {"Sc": "2 N at 2.24 Å (180° apart), 4 Sc at 3.17 Å, 4 Mg at 3.19 Å and 4 Zr at 3.19 Å", "Mg": "4 Zr at 3.17 Å and 8 Sc at 3.19 Å [cuboctahedron]", "Zr": "2 N at 2.27 Å (180° apart), 4 Mg at 3.17 Å and 8 Sc at 3.19 Å", "N": "4 Sc at 2.24 Å and 2 Zr at 2.27 Å [NSc₄Zr₂ octahedron]"}, "lowest_mixture_of_other_formulas": [{"formula": "Sc6N5", "space_group": "C2/m", "share_of_atoms": 0.44, "formation_energy_eV_per_atom": -2.002, "structure_is_from": "Alexandria"}, {"formula": "ScMg2Zr", "space_group": "P4mm", "share_of_atoms": 0.334, "formation_energy_eV_per_atom": -0.057, "structure_is_from": "Alexandria"}, {"formula": "Sc2MgZr", "space_group": "P4/mmm", "share_of_atoms": 0.132, "formation_energy_eV_per_atom": -0.032, "structure_is_from": "OQMD"}, {"formula": "ScZr8", "space_group": "P6/mmm", "share_of_atoms": 0.094, "formation_energy_eV_per_atom": -0.02, "structure_is_by_analogy": true}], "energy_above_that_mixture_meV_per_atom": 28}, "notes_on_the_results": {"notes": ["No lower state came from starting with parallel or opposed spins."]}, "run_times": {"relaxation_and_ground_state": ["The learned potential PET-MAD, first guess at the structure, which DFT may not use (5 atoms): 12 s on 4 vCPUs (Intel Xeon).", "r²SCAN single point, 14 runs: from 6 s (5 atoms, 400 k-points, light settings) to 36 s (10 atoms, 192 k-points, spin-polarised, light settings) on 4 vCPUs (AMD EPYC), summing to 2.7 min.", "r²SCAN relaxation (5 atoms, 392 k-points, 5 steps): 13 s on 4 vCPUs (AMD EPYC).", "r²SCAN single point with band energies (5 atoms, 432 k-points, bands at 228 k-points): 12 s on 4 vCPUs (AMD EPYC).", "Together these used 13 vCPU-minutes."]}}